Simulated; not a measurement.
{"film": "amorphous InGaZnO₄ of low density (4.75 g/cm³)", "defect": "one added H", "method": "Plane-wave PAW DFT in VASP 6.6.1, with the potentials In_d, Ga_d_GW, Zn, O and H, at 450 eV, in a periodic amorphous cell of about 72 metal atoms, made self-consistent at the one k-point (¼, ¼, ¼). Each run begins with a rough one in PBEsol, which in a charged cell gives a BRMIX warning, as it starts from neutral atoms. Every run is a single point at a structure that r²SCAN relaxed in our DFT code, in a cell that a learned potential had quenched. A defect's structure is a minimum from a search about one site. It needn't be the lowest there, nor its charge the stable one. The cell has one defect for about 100 O, and a uniform background cancels any charge. Its O are matched to the perfect film's by the least movement, which also names any vacant site, and a distance from the defect is from the nearest of that site and its H. r²SCAN and LAK are meta-GGAs, and HSE06 is a screened hybrid. A quadrupole coupling, as NMR sees it, is C_Q = eQV_zz/h, where V_zz is the largest principal value in size of the electric field gradient at the nucleus, with the atoms at rest and no spin. η is that tensor's asymmetry, from 0 to 1, and near 1 the sign of C_Q means little. Q is 2.85783 for ²H, −25.58 for ¹⁷O, 772 for ¹¹⁵In, 107 for ⁷¹Ga and 122 for ⁶⁷Zn, in mb (Pyykkö, Mol. Phys. 116, 1328, 2018), the last good to 8%. The cores are frozen, so their polarisation is left out. The atoms described are any H, any hydroxyl's O, the nearest metal to any H on metal and, where electrons are trapped, the nearby metal or pair of metals whose spheres gain most s electrons in r²SCAN. Beside an H, those must also match the metals that hold the electrons in our DFT code. If that leaves no O or no metal, the most changed one is added, which is that within 4 Å whose 1s level the defect moves most, up or down. In, Ga and Zn count as bonded to O within 2.65, 2.35 and 2.5 Å, and to H within 2.45, 2.2 and 2.25, and H to O within 1.3.", "film's_making": "The film is modelled by 8 cubic, periodic and stoichiometric cells of 168 atoms, with no surface and no hydrogen of their own. A learned potential cooled each from a melt, at 10 K/ps from 1,900 to 700 K, in a swollen box that it then released, which left it less dense, with wider voids. r²SCAN relaxed the cells to zero pressure, though a cube keeps a shear stress of about 1 GPa, and aged them: it put a vacancy (neutral, and +2) or a proton at each O, or a hydride beside each metal atom, relaxed, undid that and relaxed again, and kept any form that was over 0.04 eV lower with no O–O or metal–metal bond. A wider search can still find lower ones. A sputtered or ALD film isn't made so, and its structure may differ.", "known_errors": "Against PySCF's r²SCAN with all electrons in 11 small molecules, the gradients at In, Ga and Zn were on average 10 to 12% too small with the usual potentials, and 2 to 4% with semicore ones, which free the next s and p shells. With either they were about 4% too small at O, and 3% too large at H. In four cells of amorphous InGaZnO₄, semicore potentials raised In's by 10%, Ga's by 9% and Zn's by 4%. No value here is corrected for that. In five defects' cells with the usual potentials, a cutoff of 600 eV or four k-points moved an element's in r²SCAN by under 1% on average. No larger cell was tried, and no second code has repeated a film.", "lab_check": "Against seven measured couplings of Zn, Ga and O in crystalline oxides and hydroxides, r²SCAN's median miss was 20%, which misses our bar of 15%, LAK's 20% and HSE06's 18%. r²SCAN's were 20 to 26% too small at three Ga, 43% at the one Zn, and up to 17% too large at three O. With semicore potentials, which we tried afterwards, its median miss was 18%. We found none at In or H, or in a film.", "series": "Quadrupole couplings: added H atoms in amorphous InGaZnO₄ of low density (4.75 g/cm³)", "cell": {"name": "cell 2, site 127", "atoms_with_no_defect": "In24 Ga24 Zn24 O96", "side_Å": 13.91, "film's_density_g/cm³": 4.75}, "charge": "−1", "hydrogen_is": "H on metal", "atoms_within_4_Å_of_the_defect_or_described_below,_by_their_numbers_in_this_cell,_xyz_in_Å": "H 168: 0.00 0.00 0.00; Ga 46: 1.37 0.41 0.55; O 147: 2.71 0.30 -0.88; O 96: 1.88 -0.11 2.21; O 106: 1.87 2.21 0.85; O 167: 1.07 -2.02 -2.02; Ga 26: 1.98 -0.51 -2.44; O 85: 0.91 0.73 -3.26; O 99: -0.84 3.52 1.60; In 16: 1.77 -3.47 -0.72", "about_this_form": ["This form came from a search for H on metal, which usually isn't the lowest at this charge: in r²SCAN a hydroxyl beside a metal–metal bond is often lower."], "nuclei": [{"nucleus": "²H of atom 168", "is": "an H on metal", "neighbours_(and_how_many_O_each_metal_has)": "Ga at 1.53 Å (3 O); nearest O at 2.86 and 2.91 Å", "C_Q_MHz": {"r²SCAN": 0.082, "LAK": 0.086, "HSE06": 0.082}, "η": {"r²SCAN": 0.01, "LAK": 0.01, "HSE06": 0.01}}, {"nucleus": "¹⁷O of atom 106", "is": "the most changed O within 4 Å", "neighbours_(and_how_many_O_each_metal_has)": "Ga at 1.85 Å (4 O), Ga at 1.89 Å (3 O), In at 2.21 Å (5 O), In at 2.58 Å (5 O)", "from_the_defect_Å": 3.02, "in_the_perfect_film": "Ga at 1.82 Å (4 O), In at 2.14 Å (5 O), In at 2.22 Å (5 O)", "moved_from_there_Å": 0.37, "in_the_perfect_film_in_r²SCAN": {"C_Q_MHz": 5.41, "η": 0.53}, "C_Q_MHz": {"r²SCAN": -3.24, "LAK": -3.0, "HSE06": -3.41}, "η": {"r²SCAN": 0.94, "LAK": 0.93, "HSE06": 0.94}}, {"nucleus": "⁷¹Ga of atom 46", "is": "the nearest metal to an H on metal", "neighbours": "O at 1.81, 1.89 and 1.97 Å; H at 1.53 Å; nearest metal In at 3.09 Å", "from_the_defect_Å": 1.53, "in_the_perfect_film": "O at 1.80, 1.86, 1.86 and 1.94 Å; nearest metal Zn at 2.96 Å", "moved_from_there_Å": 1.89, "in_the_perfect_film_in_r²SCAN": {"C_Q_MHz": -19.3, "η": 0.74}, "C_Q_MHz": {"r²SCAN": -37.3, "LAK": -37.1, "HSE06": -38.2}, "η": {"r²SCAN": 0.72, "LAK": 0.73, "HSE06": 0.73}}], "other_atoms_within_4_Å": {"columns": "the atom (and its neighbours), its distance from the defect in Å, C_Q in MHz in the perfect film in r²SCAN, the same here in r²SCAN, LAK and HSE06, and η here in r²SCAN", "rows": ["O 147 (InGa2Zn, was InGa2) 2.86 5.04 1.81 1.68 1.91 0.73", "O 96 (InGaZn) 2.91 3.44 4.77 4.40 4.96 0.41", "O 167 (InGaZn) 3.05 5.61 5.88 5.56 6.00 0.28", "Ga 26 (4 O) 3.18 -13.7 -14.3 -14.3 -14.9 0.50", "O 85 (InGaZn) 3.46 3.22 3.12 2.92 3.22 0.80", "O 99 (Ga3) 3.96 5.19 5.14 4.87 5.27 0.75", "In 16 (5 O) 3.96 -163 -201 -197 -213 0.78"]}, "run_times": ["r²SCAN ground state, with core levels and field gradients, in VASP, 2 runs (168 to 169 atoms): 542 to 1,214 s each on 16 vCPUs (AMD EPYC, Intel Xeon).", "LAK ground state, with core levels and field gradients, in VASP (169 atoms): 992 s on 16 vCPUs (Intel Xeon).", "HSE06 ground state, with core levels and field gradients, in VASP (169 atoms): 3,017 s on 16 vCPUs (AMD EPYC)."]}